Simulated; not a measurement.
{"formula": "La4GeBiSe2", "space_group": "P2/m", "property": "plasma frequency and Fermi velocity", "method": {"name": "r²SCAN+rVV10", "program": "The DFT code and BoltzTraP2 26.3.1", "known_error": "In our tests on 28 metals, its plasma frequencies missed the measured ones by 13% in the median and were mostly too high, most of all in the magnets Fe and FeSn, at 1.7 and 2.6 times the measured."}, "notes": ["BoltzTraP2 interpolated the bands from 638 irreducible k-points. The sums over the Fermi surface are at 300 K, without spin–orbit coupling. The plasma frequency is Drude's, unscreened. All electrons are taken to have one mean free path λ, which isn't calculated. Correlations that make electrons heavier are left out."], "structure": {"cell": {"a": 7.617, "b": 4.452, "c": 7.76, "beta": 109.58}, "sites": [["La", "2m", 0.2539, 0, 0.764], ["La", "2n", 0.2462, 0.5, 0.2378], ["Ge", "1a", 0, 0, 0], ["Bi", "1f", 0, 0.5, 0.5], ["Se", "1e", 0.5, 0.5, 0], ["Se", "1g", 0.5, 0, 0.5]], "relaxed_in": "r²SCAN+rVV10", "starting_structure": "a calculated one from the Alexandria database"}, "values": {"plasma_frequency_eV": 3.11, "rms_fermi_velocity_1e5_m_per_s": 6.24, "resistivity_times_mean_free_path_1e-16_ohm_m2": 31.9, "lowest_plasma_frequency_eV": 2.99, "highest_plasma_frequency_eV": 3.21, "resistivity_times_mean_free_path_along_best_axis_1e-16_ohm_m2": 30.4, "resistivity_times_mean_free_path_along_worst_axis_1e-16_ohm_m2": 33.7}, "ground_state": {"method": "r²SCAN+rVV10", "program": "dft", "energy_above_hull_meV_per_atom": 46, "magnetic_order": "none"}, "notes_on_the_results": {"notes": ["The plasma frequency is 3.21 eV along b, 3.13 normal to the bc plane and 2.99 along c, with a root mean square of 3.11. On their own k-mesh, these sums have 0.29 states per eV and atom at the Fermi level.", "The resistivity times λ is 30.4 × 10⁻¹⁶ Ω m² along b, 31.7 at 9° from the normal to the bc plane and 33.7 at 9° from c, with a harmonic mean of 31.9."]}, "run_times": {"this_property": ["r²SCAN+rVV10 single point with band energies, 5 runs (8 atoms, 200 k-points): from 15 s (bands at 91 k-points) to 25 s (bands at 638 k-points) on 16 vCPUs (AMD EPYC), summing to 1.8 min.", "BoltzTraP2, band interpolation and Boltzmann transport, 3 runs (8 atoms, 2 bands): from 3 s (91 irreducible k-points) to 4 s (638 irreducible k-points) on 4 vCPUs (AMD EPYC), summing to 10 s.", "Together these used 29 vCPU-minutes."]}}